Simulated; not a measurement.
{"formula": "LaMnRuGe2", "space_group": "I-4m2", "property": "electric field gradients and quadrupole couplings", "method": {"name": "r²SCAN", "program": "dft", "known_error": "In our tests on 74 crystals, none a known magnet or with a U, 83 quadrupole couplings lay typically 10% from the measured ones, but small ones can be far off, and in four salts with nearly degenerate d orbitals Fe's Mössbauer splittings were mostly 1.6 to 3 times too large."}, "notes": ["The gradients are for atoms at rest. Vzz is the tensor's principal value of largest size. A coupling is the size of eQVzz/h, for the isotope's tabulated quadrupole moment Q (Stone, IAEA, INDC(NDS)-0833, 2021).", "The gradients are those of the magnetic state, whose order, uneven filling of the orbitals or slight distortion can give a site a gradient or an asymmetry that the structure's symmetry forbids. Where it makes a site's atoms differ, the largest is given. An NQR line leaves out the hyperfine field of that order, which would split it.", "The remaining notes are on the crystal's structure and ground state.", "r²SCAN can give a metal moments that are too large, or that the real one lacks, and can choose the wrong order."], "caution": "Some of these results are doubtful; see the notes after them.", "values": {"sites": {"La": {"Vzz_1e21_V_per_m2": -6.31, "asymmetry": 0.0, "isotope": "139La", "quadrupole_coupling_size_MHz": 31.5, "highest_NQR_line_MHz": 6.74}, "Mn": {"Vzz_1e21_V_per_m2": 1.69, "asymmetry": 0.0, "Vzz_axis": "along c", "isotope": "55Mn", "quadrupole_coupling_size_MHz": 13.5, "highest_NQR_line_MHz": 4.05}, "Ru": {"Vzz_1e21_V_per_m2": -1.36, "asymmetry": 0.0, "isotope": "101Ru", "quadrupole_coupling_size_MHz": 15.1, "highest_NQR_line_MHz": 4.54}, "Ge": {"Vzz_1e21_V_per_m2": 8.54, "asymmetry": 0.1, "isotope": "73Ge", "quadrupole_coupling_size_MHz": 40.5, "highest_NQR_line_MHz": 6.74}}}, "structure": {"cell": {"a": 4.141, "c": 10.987}, "sites": [["La", "2a", 0, 0, 0], ["Mn", "2c", 0, 0.5, 0.25], ["Ru", "2d", 0, 0.5, 0.75], ["Ge", "4e", 0, 0, 0.3752]], "relaxed_in": "r²SCAN", "starting_structure": "a calculated one from the Open Quantum Materials Database"}, "ground_state": {"method": "r²SCAN", "program": "dft", "energy_above_hull_meV_per_atom": 17, "magnetic_order": "ferromagnetic"}, "notes_on_the_results": {"notes": ["By Löwdin's projections, Mn's d orbitals hold 5.62 electrons, and dxy + dx²−y² − (dxz + dyz)/2 − dz² is 0.00, with z along the axis of Vzz. These counts move charge from anions to cations, so they compare only between sites with like neighbours, and to about 0.03 electron. A positive imbalance makes Vzz more positive, but uneven p orbitals, which aren't counted, often outweigh it.", "At La, Ru and Ge, a coarser mesh of k-points may change the gradient by up to a quarter, or by 0.04 × 10²¹ V/m² where it is small."]}, "run_times": {"this_property": ["r²SCAN single point with electric field gradients (5 atoms, 4,000 k-points, spin-polarised): 58 s on 16 vCPUs (AMD EPYC).", "r²SCAN single point with electric field gradients (5 atoms, 1,944 k-points, spin-polarised): 88 s on 4 vCPUs (AMD EPYC).", "r²SCAN single point (5 atoms, 1,152 k-points, spin-polarised): 75 s on 4 vCPUs (AMD EPYC).", "Together these used 26 vCPU-minutes."]}}